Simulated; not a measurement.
{"formula": "La3FeC3", "space_group": "Cmcm", "property": "magnetic ground state among collinear orders", "method": {"name": "r²SCAN", "program": "dft", "known_error": "On metals of V to Ni other than oxides and halides in our tests, it told rightly whether a magnet has a net moment or is an antiferromagnet in 82 of 96, made strong magnets' net moments 14% too large on average, and gave moments to 13 of 22 that have no magnetic order. Its competing phases and elements may have used any of our builds. Put on one zero, their energies agreed within 0.13 meV per atom in nine of ten, but about one magnetic run in fifty ended in another state."}, "notes": ["The moments are spins alone, and a site's is that within a sphere whose radius is about 0.4 of its atom's shortest bond.", "A label such as La2 counts that element's sites, in the structure's order.", "r²SCAN puts the magnetic metals Cr, Fe and Co too low in energy beside many of their compounds, so one that has been made can seem unstable, most of all where that element is among its competing phases.", "Plain r²SCAN's moments in the antiferromagnetic metals that we tested were about right where the measured ones are large, but 1 to 2 μB too high where those are about 2 μB or less. Plain r²SCAN also gives moments, small or large, to many metals that have no magnetic order."], "caution": "Some of these results are doubtful; see the notes after them.", "values": {"magnetic_order": "antiferromagnetic", "kind_of_order_is_decided_in_this_method": true, "net_moment_μB_per_formula_unit": 0.0, "site_moments_μB": {"La2": [0.04, -0.04, 0.0], "Fe": [1.37, -1.37], "C1": [0.03, -0.03], "C2": [0.05, -0.05]}, "list_of_orders": [{"order": "the ground state's order (spins opposed in none of the Fe–Fe pairs at 5.16 Å and half at 5.28 Å)", "energy_meV_per_magnetic_atom": -25}, {"order": "spins opposed in all of the Fe–Fe pairs at 5.16 Å and all at 5.28 Å", "energy_meV_per_magnetic_atom": -21}, {"order": "spins opposed in all of the Fe–Fe pairs at 5.16 Å and half at 5.28 Å", "energy_meV_per_magnetic_atom": -11.2}, {"order": "spins opposed in all of the Fe–Fe pairs at 5.16 Å and none at 5.28 Å", "energy_meV_per_magnetic_atom": -0.9}, {"order": "parallel spins", "energy_meV_per_magnetic_atom": 0}]}, "structure": {"cell": {"a": 8.769, "b": 10.728, "c": 5.537}, "sites": [["La", "4c", 0, 0.1113, 0.25], ["La", "8g", 0.205, 0.3783, 0.25], ["Fe", "4c", 0, 0.7041, 0.25], ["C", "4c", 0, 0.8741, 0.25], ["C", "8g", 0.1892, 0.637, 0.25]], "relaxed_in": "r²SCAN", "starting_structure": "a guess, made by putting other elements into a known structure and scaling its cell"}, "ground_state": {"method": "r²SCAN", "program": "dft", "energy_above_hull_meV_per_atom": 109}, "notes_on_the_results": {"notes": ["By their coarse meshes of k-points, the list's energies can be several meV off.", "Spins are parallel out to 5.18 Å, and opposed in half of the Fe–Fe pairs at 5.28 Å and in none at 5.54 Å. The spins form (110) layers 2.8 to 4.0 Å apart, two up and two down.", "This is the lowest state found from 15 collinear starts. The list's distances and energies, per Fe, are from rougher runs with fewer k-points, on the structure relaxed from parallel spins. With the two compared states relaxed and with the full k-points, this state lies 27 meV per Fe below parallel spins. The list leaves out further states, from +2.1 up."]}}